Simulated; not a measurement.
{"formula": "RbSbF6", "space_group": "R-3", "property": "infrared spectrum", "method": {"name": "r²SCAN, from the harmonic vibrations at Γ and the Born charges", "program": "dft", "known_error": "In our tests of r²SCAN on 200 measured infrared and Raman lines of 41 crystals, half of the frequencies were within 1.6% and nine in ten within 7%, soft ones worst, but no intensity was compared with a measurement."}, "notes": ["By symmetry, the optical modes are 3Ag + 3Eg, seen in Raman spectra alone; and 4Au + 4Eu, seen in infrared spectra alone.", "Only a few kinds of bond are examined in naming a mode's motion, so it may also stretch others.", "The lines are at their harmonic, transverse frequencies. Stability away from Γ wasn't calculated. Intensities are areas, averaged over directions and for a mole of the formula as it's written. A relative one has the largest as 100, and is null where symmetry forbids the line. Brackets give the direction of the field that is absorbed. Only the main shares of the kinetic energy are given.", "The values leave out spin–orbit coupling.", "The remaining notes are on the crystal's structure and ground state.", "The gap of a halide in r²SCAN is typically 25 to 35% too narrow, by our tests."], "values": {"infrared_active_lines": 8, "strongest_line_cm-1": 634, "its_intensity_km_per_mol": 523, "total_intensity_km_per_mol": 1219, "highest_polar_longitudinal_frequency_cm-1": 680, "lines": [{"frequency_cm-1": 77, "symmetry": "Eu (⊥ c)", "relative_intensity": 11, "raman_active": false, "kinetic_energy": "Rb 73%"}, {"frequency_cm-1": 81, "symmetry": "Ag", "relative_intensity": null, "raman_active": true, "kinetic_energy": "F 100%", "motion": "turns SbF₆ groups"}, {"frequency_cm-1": 82, "symmetry": "Au (∥ c)", "relative_intensity": 7, "raman_active": false, "kinetic_energy": "Rb 73%, F 16%"}, {"frequency_cm-1": 88, "symmetry": "Eg", "relative_intensity": null, "raman_active": true, "kinetic_energy": "F 100%", "motion": "turns SbF₆ groups"}, {"frequency_cm-1": 182, "symmetry": "Au (∥ c)", "relative_intensity": 0, "raman_active": false, "kinetic_energy": "F 100%", "motion": "bends SbF₆ groups"}, {"frequency_cm-1": 188, "symmetry": "Eu (⊥ c)", "relative_intensity": 0, "raman_active": false, "kinetic_energy": "F 99%", "motion": "bends SbF₆ groups"}, {"frequency_cm-1": 257, "symmetry": "Eu (⊥ c)", "relative_intensity": 42, "raman_active": false, "kinetic_energy": "F 72%, Sb 28%", "motion": "bends SbF₆ groups"}, {"frequency_cm-1": 269, "symmetry": "Ag", "relative_intensity": null, "raman_active": true, "kinetic_energy": "F 100%", "motion": "bends SbF₆ groups"}, {"frequency_cm-1": 280, "symmetry": "Au (∥ c)", "relative_intensity": 23, "raman_active": false, "kinetic_energy": "F 70%, Sb 30%", "motion": "bends SbF₆ groups"}, {"frequency_cm-1": 282, "symmetry": "Eg", "relative_intensity": null, "raman_active": true, "kinetic_energy": "F 100%", "motion": "bends SbF₆ groups"}, {"frequency_cm-1": 561, "symmetry": "Eg", "relative_intensity": null, "raman_active": true, "kinetic_energy": "F 100%", "motion": "stretches Sb–F antisymmetrically"}, {"frequency_cm-1": 629, "symmetry": "Ag", "relative_intensity": null, "raman_active": true, "kinetic_energy": "F 100%", "motion": "stretches Sb–F symmetrically"}, {"frequency_cm-1": 634, "symmetry": "Eu (⊥ c)", "relative_intensity": 100, "raman_active": false, "kinetic_energy": "F 79%, Sb 21%", "motion": "stretches Sb–F antisymmetrically"}, {"frequency_cm-1": 638, "symmetry": "Au (∥ c)", "relative_intensity": 50, "raman_active": false, "kinetic_energy": "F 78%, Sb 22%", "motion": "stretches Sb–F antisymmetrically"}]}, "structure": {"cell": {"a": 7.616, "c": 7.703}, "sites": [["Rb", "3a", 0, 0, 0], ["Sb", "3b", 0, 0, 0.5], ["F", "18f", 0.0585, 0.2236, 0.6454]], "relaxed_in": "r²SCAN", "starting_structure": "a calculated one from the Materials Project"}, "ground_state": {"method": "r²SCAN", "program": "dft", "energy_above_hull_meV_per_atom": 0, "magnetic_order": "none"}, "notes_on_the_results": {"notes": ["The Born charges, as means over directions and each element's atoms, are 1.27 for Rb, 3.98 for Sb and −0.88 for F. A line's dipole needn't follow from the mean Born charges, since their principal values run from −1.28 to −0.64 for F."]}, "run_times": {"this_property": ["r²SCAN DFPT Γ-point phonons, permittivity and Born charges with their ground state (8 atoms, 81 k-points, further k-points of its own for the field's response): 7 s on 16 vCPUs (AMD EPYC)."]}}